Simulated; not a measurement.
{"formula": "Y3Au2In", "space_group": "P4/mmm", "property": "optical response and colour of a metal", "method": {"name": "r²SCAN", "program": "dft", "known_error": "In our tests on 21 metals, its reflectance near 633 nm missed the measured one by 4 percentage points in the median, but by 19 to 28 in copper, TiN and AuAl₂, and in an earlier test by 38 in VN."}, "notes": ["The spectrum is that of independent particles, without local fields or spin–orbit coupling. The free electrons' damping isn't calculated, but taken as 0.1 eV. The transitions between bands are smeared by 0.1 eV, and their lifetimes, which would smooth peaks and dips, are left out.", "A reflectance is a flat surface's at normal incidence, and the colour is that of its mirror reflection in daylight. They and ε are means over polarisations. The film is free-standing and has that mean ε, and the sunlight is AM1.5G. The sphere is far smaller than the wavelength, and a value for a range is a mean over photon energy.", "r²SCAN puts the filled d bands of Au too high, so any transitions from them begin too low, in a true metal by some tenths of an eV.", "The lowest plasmon is taken as the first energy at which ε₁ rises through zero with an ε₂ under 2, or under 5 if that zero is sharp. The strongest peak of energy loss can lie far higher. Over 8 eV ε₁ often grazes zero, so the plasmon can be many eV wide, and another zero could have counted. Its energy hasn't been tested against measurement."], "structure": {"cell": {"a": 3.608, "c": 11.165}, "sites": [["Y", "1a", 0, 0, 0], ["Y", "2g", 0, 0, 0.3176], ["Au", "2h", 0.5, 0.5, 0.1634], ["In", "1d", 0.5, 0.5, 0.5]], "relaxed_in": "r²SCAN", "starting_structure": "a calculated one from the Alexandria database"}, "values": {"unscreened_plasma_energy_of_free_electrons_eV": 4.29, "least_unscreened_plasma_energy_over_polarisations_eV": 4.02, "polarisation_of_plasmon_and_onset": "none, as they are those of the mean ε", "lowest_plasmon_eV": 12.09, "interband_onset_eV": null, "reflectance_percent": {"450 nm": 48, "550 nm": 48, "633 nm": 51, "650 nm": 52}, "permittivity_at_633_nm": {"ε1": -2.0, "ε2": 14}, "interband_ε2": {"0.5 eV": 66, "0.75 eV": 44, "1 eV": 19, "1.25 eV": 20, "1.5 eV": 17, "2 eV": 14, "3 eV": 12, "5 eV": 6.0}, "plasmonic_quality_−ε1/ε2_at_633_nm": 0.14, "colour_CIELAB": {"L*": 75, "a*": 1, "b*": 1, "C*": 1}, "sunlight_absorbed_by_an_opaque_piece_percent": 43, "daylight_through_a_10_nm_film_percent": 31, "width_of_hyperbolic_range_eV": 0.0, "absorption_of_a_small_sphere_in_water_um2_per_um3": {"400 to 700 nm": 19, "700 to 1350 nm": 7.3}, "mean_interband_ε2_from_800_to_2500_nm": 30}, "ground_state": {"method": "r²SCAN", "program": "dft", "energy_above_hull_meV_per_atom": 33, "magnetic_order": "none"}, "notes_on_the_results": {"notes": ["The free electrons' plasma energy is 4.29 eV (4.4 across c and 4.0 along c). The mean ε₁ first rises through zero at 4.48 eV, but with an ε₂ of 5.6 that is too damped to count as a plasmon. The lowest zero that is sharp, or has little loss, is the plasmon at 12.09 eV.", "Up to 8 eV, the mean ε₂ of the transitions between bands has local peaks of 66 at 0.5 eV and 7.9 at 5.6 eV. It is already over 1 at 0.3 eV, the lowest energy that is looked at, so no onset is given. A clear window, in which it stays under 1 just above the plasmon, is looked for only where the plasmon lies under 5 eV.", "At 633 nm, depending on the polarisation, it reflects 49% across c and 55% along c, a contrast of 6 points.", "The absorption of a small sphere of it in water has no strong, clear peak between 0.5 and 5 eV, but rises to 55 μm² per μm³ by 5 eV. The sphere's plasmon needs ε₁ near −3.5 and a small ε₂.", "From 4.26 eV to 4.61 eV, ε₁ is negative for one polarisation and positive for another, and that is the widest of several such stretches. But to count as hyperbolic it has to be larger in size than ε₂ in both, and no such range is 0.05 eV wide. Within that stretch it comes nearest at 4.43 eV, where ε is −0.67 + 5.6i across c and 0.74 + 5.9i along c."]}, "run_times": {"this_property": ["r²SCAN single point with independent-particle optics (6 atoms, 392 k-points, 101 bands, k·p interpolation between the k-points): 68 s on 4 vCPUs (AMD EPYC)."]}}